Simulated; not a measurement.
{"formula": "CeNi2Al3", "space_group": "P6/mmm", "property": "relaxed structure and ground state", "method": {"name": "r²SCANh", "program": "dft", "in_general": "The crystal is relaxed with density functional theory in a plane-wave PAW code, using r²SCANh, a hybrid of r²SCAN with a tenth of exact exchange, with spin. DFT starts from a learned potential's guess (PET-MAD or PET-OMat) where that lies near the starting structure, and from the starting structure too where the guess goes far. A few collinear magnetic orders are tried wherever a moment survives, and the relaxation keeps the starting symmetry unless such an order lowers it. All this is at 0 K, for perfectly ordered crystals, without zero-point energy, spin–orbit coupling, a Hubbard U or long-range dispersion forces. Here r²SCAN relaxes each crystal first and searches its magnetic orders. r²SCANh then relaxes it again on a coarser k-mesh, and its energy is corrected to the usual mesh by the change that r²SCAN shows between the two. That leaves an error of about 2 meV per atom in an insulator, and up to 20 in a metal. Where both functionals give a crystal no moments and a gap of over 0.15 eV, and r²SCAN shows that the coarser mesh displaces its structure, that is corrected in the same way.", "caveats": ["Elemental Ni's magnetic order and energy are in doubt, since its d orbitals have several states. In our tests in HSE06, a ferromagnet of lower symmetry lay 0.05 eV per atom below the cubic one that was compared.", "Elemental Ce has several states of the f electrons in r²SCANh, and we haven't checked that the lowest is found. So a formation energy is less sure than usual."]}, "notes": ["Ce's 4f electrons are in the valence. Functionals often place such levels poorly, and we haven't tested r²SCANh on them.", "r²SCANh began from r²SCAN's result, and ran on a coarser k-mesh. Its energy is corrected to the usual mesh by the change that r²SCAN shows between the two, which in a metal leaves it uncertain by 5 to 20 meV per atom.", "Elemental Ni's magnetic order and energy are in doubt, since its d orbitals have several states. In our tests in HSE06, a ferromagnet of lower symmetry lay 0.05 eV per atom below the cubic one that was compared.", "Elemental Ce has several states of the f electrons in r²SCANh, and we haven't checked that the lowest is found. So a formation energy is less sure than usual."], "values": {"volume_Å3_per_atom": 16.36, "density_g_per_cm3": 5.72, "formation_energy_eV_per_atom": -0.656, "band_gap_eV": 0.0, "magnetic_order": "ferromagnetic", "net_spin_moment_μB_per_formula_unit": 0.95, "largest_atomic_spin_moment_μB": 0.93}, "structure": {"cell": {"a": 5.316, "c": 4.011}, "sites": [["Ce", "1a", 0, 0, 0], ["Ni", "2c", "1/3", "2/3", 0], ["Al", "3g", 0.5, 0, 0.5]], "relaxed_in": "r²SCANh", "starting_structure": "a calculated one from the Materials Project", "before_relaxation": {"space_group": "P6/mmm", "cell": {"a": 5.25, "c": 4.016}, "sites": [["Ce", "1a", 0, 0, 0], ["Ni", "2c", "1/3", "2/3", 0], ["Al", "3g", 0.5, 0, 0.5]]}}, "notes_on_the_results": {"notes": ["Relaxed CeNi₂Al₃: space group P6/mmm, 6 atoms in the primitive cell, 16.36 Å³ per atom, 5.72 g/cm³", "Neighbours: Ce has 6 Ni at 3.07 Å and 12 Al at 3.33 Å. Ni has 6 Al at 2.53 Å, 3 Ce at 3.07 Å and 3 Ni at 3.07 Å. Al has 4 Ni at 2.53 Å, 4 Al at 2.66 Å and 4 Ce at 3.33 Å [icosahedron].", "Formation energy: −0.656 eV per atom, from double hcp Ce (space group P6_3/mmc, ferrimagnetic in the lowest state that our search found in r²SCANh; r²SCANh puts this form 228 meV per atom lower than fcc Ce), ferromagnetic fcc Ni (space group Fm-3m) and fcc Al (space group Fm-3m).", "Magnetism: undecided, since r²SCANh can't rank its best parallel and opposed orders. The results here are for the one that is ferromagnetic, with a net moment of 0.95 μB per formula unit (μ₀M = 0.113 T). The moments within atomic spheres, whose radii are about 0.4 of each atom's shortest bond and so grow with it, are Ce 0.93, Ni −0.06 μB. r²SCAN searched the magnetic orders from five collinear starts, and its best with opposed spins was then relaxed in r²SCANh too. In r²SCANh that lies 1.7 meV per Ce above parallel spins, give or take 120 on these k-meshes, which is too little to rank them. In r²SCAN itself, the best order with opposed spins lies 15.3 meV per Ce below parallel spins.", "The d or f electrons can settle in several states. Started with a U on them, they end 39 meV per atom lower than from the usual start, before r²SCANh moves any atom, and that state is given. The U itself isn't in the result.", "r²SCAN had relaxed the crystal to 16.11 Å³ per atom.", "Band gap (r²SCANh): none, so it is a metal."]}, "run_times": {"this_calculation": ["r²SCAN single point, 15 runs: from 4 s (6 atoms, 441 k-points, light settings) to 3.4 min (6 atoms, 864 k-points, spin-polarised) on 4 vCPUs (AMD EPYC), summing to 15 min.", "r²SCAN single point, 4 runs (12 atoms, spin-polarised): from 38 s (240 k-points, light settings) to 5.8 min (432 k-points) on 16 vCPUs, summing to 12 min.", "r²SCAN relaxation (6 atoms, 441 k-points, spin-polarised, 3 steps): 35 s on 4 vCPUs (AMD EPYC).", "r²SCAN relaxation, 2 runs (spin-polarised, 4 steps): 45 s (6 atoms, 1,200 k-points) and 78 s (12 atoms, 600 k-points) on 16 vCPUs.", "r²SCANh single point, 4 runs (spin-polarised): from 62 s (6 atoms, 6×6×6 k-mesh) to 5.3 min (12 atoms, 108 k-points) on 16 vCPUs, summing to 12 min.", "PBEsol+U single point, 5 runs (spin-polarised): from 4 s (6 atoms, 36 k-points) to 34 s (12 atoms, 18 k-points) on 4 vCPUs (AMD EPYC), summing to 57 s.", "PBEsol+U search for the lowest filling of the orbitals, 2 runs (spin-polarised, light settings): 4 s (6 atoms, 36 k-points) and 25 s (12 atoms, 18 k-points) on 4 vCPUs (AMD EPYC).", "r²SCANh relaxation, 2 runs (spin-polarised): 4.7 min (6 atoms, 6×6×6 k-mesh, 4 steps) and 18 min (12 atoms, 108 k-points, 5 steps) on 16 vCPUs (AMD EPYC).", "Together these used 14 vCPU-hours."]}}